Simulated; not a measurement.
{"step": "AlCl2I* → AlClI* + Cl*", "face": "γ-TiAl(110)", "about": "Part of a network of reactions for the thermal atomic layer deposition of TiAl on itself. The slab was cut from the crystal at rev-vdW-DF2's lattice (a = 2.808, c = 4.064 Å), and is 8.4 Å thick, with its lowest 57% of atoms held and Al outermost. Its indices are those of the usual four-atom cell, whose a is √2 times that one. In rev-vdW-DF2 it had the lowest surface energy, by only 1 to 3%, of 8 endings of 5 low-index faces that aren't polar, each in its smallest cell, at chemical potentials midway between those of the film's equilibria with its two neighbouring solids. In rev-vdW-DF2's tests of this slab with Cl, CO and an adatom, a finer k-mesh than the energies' moved an energy of adsorption by up to 0.02 eV (1.3%), a wider cell (where the site was the same) by 0.02 eV (1.4%), and more held layers by 0.09 eV (6.0%), where the percentages are of those energies' mean size. The film is taken to be this form of the crystal, though it may grow in another, or be amorphous. The clean slab has no moment in rev-vdW-DF2, but r²SCAN+rVV10 has a magnetic state that is 5 meV an atom lower, which isn't used.", "method": "Plane-wave PAW DFT in our DFT code. rev-vdW-DF2 made the structures and vibrations, from starts that learned potentials proposed, and r²SCAN+rVV10, optB88-vdW and RPBE are single points on those structures. optB88-vdW is close kin to rev-vdW-DF2, so their agreement shows little, and RPBE has no dispersion, so it binds large fragments too weakly. A star marks what is adsorbed. Each fragment is alone in its cell on a clean face, where a film that grows is crowded and rough. Energies are electronic, with no zero-point energy unless they say so. The slab is Al48Ti36, with its lowest 48 atoms held, in a cell of 1.37 nm² by 25 Å, with a dipole correction. Its k-mesh is 2×2 shifted for structures and 3×3 for energies, which are extrapolated from a Gaussian smearing of 0.2 eV. Each energy had a search for lower electronic states. rev-vdW-DF2's also tested for a magnet, and the other methods have spin only where it found one. Wavenumbers are with the slab held still, so by the reduced mass the stretch of a bond to one of its atoms is too low, by up to about half where that atom is much the lighter. Reactants and products are each at their lowest found, and apart, from runs that aren't among those timed here. Free molecules and solids were relaxed in rev-vdW-DF2 too, in cells and meshes of their own, and each method has one cutoff for them and the slab. Atoms count as bonded within 1.22 times the sum of their covalent radii plus 0.1 Å, and hollows of different stacking aren't told apart.", "search": "The learned potential PET-MAD began 18 scans and 40 guesses with the bonds half made, and refined the lowest, which it also tried at 24 other places. Another learned potential climbed from 32 copies of the lowest tops. DFT tried 2 of the lowest paths, and a lower one may exist. Moves between sites and conformers are taken to be faster than the step. One calculator jumped between all these structures, which is the likely cause of any warning on its trajectory's energy.", "known_errors": ["Against 15 barriers of small molecules on Ru, Rh, Ir and NiAl, derived from measurements (three are those of functionals that match molecular beams, one of them RPBE), the mean absolute error was 0.41 eV (46% of the mean size) in rev-vdW-DF2, 0.50 (55%) in r²SCAN+rVV10, 0.35 (39%) in optB88-vdW and 0.16 (18%) in RPBE. On average rev-vdW-DF2 put the 7 from the gas 0.56 eV (77%) too low, the 5 splittings on the surface 0.29 eV (31%) too low and the 3 recombinations 0.28 eV (22%) too high. In rev-vdW-DF2, 29 differences between them of over 0.2 eV (0.87 on average) were 58% off, and 86% had the right sign. So rev-vdW-DF2 missed our pass mark (0.2 eV and 25%, with differences under 50% off and 85% right in sign). RPBE met it. Trends between faces are barely tested. No measured case had a halogen, a precursor or a large ligand, or was on Mo or a silicide.", "In all 26 whole reactions that were checked against tabulated enthalpies (of metal halides, carbonyls and RuO₄), all four methods put the way from the gaseous precursor to the film too far uphill, by a mean 1.6 to 1.9 eV a molecule (47% to 57% of the mean size). Their spread doesn't show this error, and how it's shared among the steps is unknown.", "A random 162 steps were searched again on PET-MAD alone, about three times as hard and from another seed. In rev-vdW-DF2 its top was over 0.1 eV lower (about 14% of a typical barrier) in 24, and that much higher in 11. Only 10 of the lower ones were converged saddles that lead to the products, and those were at most 0.5 eV lower.", "As a test of the program alone, VASP made r²SCAN+rVV10 single points on the same structures for 1099 steps of smaller fragments without spin. Its barriers differed from our DFT code's by a mean 0.004 eV (0.6% of their mean size), and by at most 0.03."], "outcome": "The top is a saddle that was converged on DFT's forces, with a negative curvature along its mode. DFT relaxations from its two sides gave the structures before and after it. Those could stop at 0.05 eV/Å, so either may be a shelf and no true minimum.", "top_above_the_reactants_eV": {"rev-vdW-DF2": 0.18, "r²SCAN+rVV10": 0.22, "optB88-vdW": 0.17, "RPBE": 0.18, "range": "0.05 eV, 27% of their mean size (0.05 eV without RPBE)"}, "top_above_the_free_molecule_eV": {"rev-vdW-DF2": -1.94, "r²SCAN+rVV10": -2.01, "optB88-vdW": -1.92, "RPBE": -1.07, "range": "0.94 eV, 54% of their mean size (0.09 eV without RPBE)", "signs": "agree"}, "reaction_energy_eV": {"rev-vdW-DF2": 0.12, "r²SCAN+rVV10": 0.16, "optB88-vdW": 0.12, "RPBE": 0.06, "range": "0.10 eV, 87% of their mean size (0.04 eV without RPBE)", "signs": "agree"}, "rates": {"about": "By transition-state theory, at kT/h over the highest in free energy of the top and the two sides, with no tunnelling, diffusion or count of equivalent paths. Where two fragments meet, a constant is per site, and is to be multiplied by both coverages. The adsorbate's atoms vibrate harmonically on a rigid slab, with imaginary modes and those under 50 cm⁻¹ raised to that, which understates the entropy of what is loosely bound.", "°C": [200, 300, 400], "forward": {"rev-vdW-DF2_zero_point_change_to_the_top_eV": -0.01, "rev-vdW-DF2_prefactor_over_the_top_at_300_°C_per_s": "4.8e+12", "log10_rate_constant_per_s": {"rev-vdW-DF2": [10.9, 11.2, 11.5], "r²SCAN+rVV10": [10.4, 10.8, 11.1], "optB88-vdW": [10.9, 11.3, 11.5], "RPBE": [10.9, 11.2, 11.5], "range": [0.5, 0.5, 0.4], "range_without_RPBE": [0.5, 0.5, 0.4]}}, "backward": {"rev-vdW-DF2_zero_point_change_to_the_top_eV": 0.0, "rev-vdW-DF2_prefactor_over_the_top_at_300_°C_per_s": "1.8e+12", "log10_rate_constant_per_s": {"rev-vdW-DF2": [11.6, 11.7, 11.8], "r²SCAN+rVV10": [11.6, 11.7, 11.8], "optB88-vdW": [11.7, 11.8, 11.9], "RPBE": [11.1, 11.3, 11.4], "range": [0.6, 0.5, 0.5], "range_without_RPBE": [0.1, 0.1, 0.1]}}, "from_the_gas": {"about": "Of an ideal gas that is trapped at every collision, and then either leaves or takes this step, on 15 sites a nm².", "collisions_per_site_and_s_at_10_Pa": [5400.0, 4900.0, 4500.0], "log10_chance_per_collision": {"rev-vdW-DF2": [0.0, 0.0, 0.0], "r²SCAN+rVV10": [0.0, 0.0, 0.0], "optB88-vdW": [0.0, 0.0, 0.0], "RPBE": [0.0, 0.0, 0.0], "range": [0.0, 0.0, 0.0], "range_without_RPBE": [0.0, 0.0, 0.0]}}}, "in_rev-vdW-DF2": {"apart": {"AlCl2I*": "Al to 4 Al and 1 Ti; Cl to 1 Al (×2); I to 1 Al", "AlClI*": "Al to 4 Al and 1 Ti; Cl to 1 Al; I to 1 Al", "Cl*": "Cl to 2 Al"}, "along_the_path": {"before": {"eV_against_the_top_on_the_structures_mesh": -0.17, "parting_Al1–Cl3_Å": 2.38, "bonded": "Al to 4 Al and 1 Ti; Cl to 1 Al (×2); I to 1 Al"}, "top": {"eV_against_the_top_on_the_structures_mesh": 0.0, "parting_Al1–Cl3_Å": 3.17, "bonded": "Al to 4 Al and 1 Ti; Cl to 1 Al (×2); I to 1 Al"}, "after": {"eV_against_the_top_on_the_structures_mesh": -0.08, "parting_Al1–Cl3_Å": 3.69, "bonded": "Al to 4 Al and 1 Ti; Cl to 1 Al; Cl to 2 Al; I to 1 Al"}}, "at_the_top": {"bonds_to_the_slab_Å": {"Al1–Ti(s)": [2.58], "Al1–Al(s)": [2.81, 2.85, 2.86, 2.88], "Cl2–Al(s)": [2.55], "Cl3–Al(s)": [2.27], "I4–Al(s)": [3.01]}, "own_bonds_Å": {"Al1–Cl2": 2.27, "Al1–I4": 2.63}, "bader_charge_e": -1.53, "bader_charges_e": {"Al1": 0.83, "Cl2": -0.86, "Cl3": -0.82, "I4": -0.69}, "work_function_eV": {"clean": 4.29, "with_it": 4.75}, "d_band_centre_of_the_bonded_atoms_when_clean_eV": 1.13, "largest_move_of_a_slab_atom_Å": 0.16, "wavenumbers_cm-1": "61i 25 38 62 80 82 121 135 168 246 324 373", "structure_Å": "Al1 0.00 0.00 1.32; Cl2 -1.43 1.26 2.55; Cl3 -1.99 -2.31 2.20; I4 1.74 -0.98 3.03; Ti(s) -0.01 -0.05 -1.26; Al(s) -2.13 -1.45 0.10; Al(s) 2.15 -1.46 0.08; Al(s) -2.12 1.38 0.10; Al(s) 2.13 1.35 -0.02"}}, "notes": ["No barrier was sought between the gas and its adsorbed state."], "run_times": ["a search for a fragment's poses with the learned potential PET-MAD (88 atoms): 650 s on 16 vCPUs (Intel Xeon).", "a search for a step's saddles with the learned potential PET-MAD (88 atoms): 1,077 s on 16 vCPUs (Intel Xeon).", "rev-vdW-DF2 search for a saddle and its ends in our DFT code, with the learned potential PET-MAD choosing the steps (88 atoms): 516 s on 16 vCPUs (Intel Xeon).", "rev-vdW-DF2 relaxation of a slab in our DFT code (84 atoms): 24 s on 16 vCPUs (AMD EPYC).", "rev-vdW-DF2 single point on a slab in our DFT code, with a search for lower electronic states, 3 runs (84 to 88 atoms): 22 to 260 s each on 16 vCPUs (AMD EPYC).", "r²SCAN+rVV10 single point on a slab in our DFT code, with a search for lower electronic states, 2 runs (84 to 88 atoms): 85 to 202 s each on 16 vCPUs (AMD EPYC, Intel Xeon).", "optB88-vdW single point on a slab in our DFT code, with a search for lower electronic states, 2 runs (84 to 88 atoms): 35 to 72 s each on 16 vCPUs (AMD EPYC).", "RPBE single point on a slab in our DFT code, with a search for lower electronic states, 2 runs (84 to 88 atoms): 26 to 34 s each on 16 vCPUs (AMD EPYC).", "searches for saddles and their ends with a learned potential, and not DFT (88 atoms): 22 s on one shared H100.", "rev-vdW-DF2 force constants of an adsorbate by finite differences in our DFT code (88 atoms): 301 s on 16 vCPUs (AMD EPYC)."]}